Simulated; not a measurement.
{"formula": "Y6RhSe5", "space_group": "C2/m", "property": "plasma frequency and Fermi velocity", "method": {"name": "r²SCAN", "program": "The DFT code and BoltzTraP2 26.3.1", "known_error": "In our tests on 28 metals, its plasma frequencies missed the measured ones by 13% in the median and were mostly too high, most of all in the magnets Fe and FeSn, at 1.7 and 2.6 times the measured."}, "notes": ["BoltzTraP2 interpolated the bands from 595 irreducible k-points. The sums over the Fermi surface are at 300 K, without spin–orbit coupling. The plasma frequency is Drude's, unscreened. All electrons are taken to have one mean free path λ, which isn't calculated. Correlations that make electrons heavier are left out.", "These are the figures of the magnetic order that is given, and can change much with that order."], "caution": "The crystal's structure or ground state is in some doubt; see the notes after the results.", "structure": {"cell": {"a": 7.119, "b": 12.319, "c": 7.084, "beta": 109.66}, "sites": [["Y", "4i", 0.2343, 0, 0.7595], ["Y", "8j", 0.2341, 0.1569, 0.2348], ["Rh", "2a", 0, 0, 0], ["Se", "2d", 0, 0.5, 0.5], ["Se", "4g", 0, 0.3346, 0], ["Se", "4h", 0, 0.1759, 0.5]], "relaxed_in": "r²SCAN", "starting_structure": "a calculated one from the Alexandria database"}, "values": {"plasma_frequency_eV": 1.89, "rms_fermi_velocity_1e5_m_per_s": 2.39, "resistivity_times_mean_free_path_1e-16_ohm_m2": 35.2, "lowest_plasma_frequency_eV": 1.57, "highest_plasma_frequency_eV": 2.06, "resistivity_times_mean_free_path_along_best_axis_1e-16_ohm_m2": 29.9, "resistivity_times_mean_free_path_along_worst_axis_1e-16_ohm_m2": 46.8, "spin_polarisation_of_current_percent": -16}, "ground_state": {"method": "r²SCAN", "program": "dft", "energy_above_hull_meV_per_atom": 0, "magnetic_order": "ferromagnetic", "kind_of_order_is_decided_in_this_method": false}, "notes_on_the_results": {"notes": ["The plasma frequency is 2.06 eV at 11° from [101], 2.01 along b and 1.57 at 11° from [10−1], with a root mean square of 1.89.", "The resistivity times λ is 29.9 × 10⁻¹⁶ Ω m² at 8° from [101], 33.0 along b and 46.8 at 8° from [10−1], with a harmonic mean of 35.2.", "The mean plasma frequency is 1.23 eV for the majority spin and 1.44 eV for the minority spin, which add in squares. In these sums the two spins have 0.18 and 0.40 states per eV and atom, with root-mean-square velocities of 2.79 and 2.18 × 10⁵ m/s. With one relaxation time, the current's spin polarisation is 16%, in favour of the minority spin.", "The remaining notes are on the crystal's structure and ground state.", "The magnetic order is undecided, since a rougher run with opposed spins, which are slight within the atomic spheres, ended near or below parallel spins and wasn't followed up. DFT often gives a metal weak moments that the real one lacks, so this one's may not be real."]}, "run_times": {"this_property": ["r²SCAN single point with band energies, 5 runs (12 atoms, 288 k-points, spin-polarised): from 52 s (bands at 88 k-points) to 94 s (bands at 320 k-points) on 16 vCPUs (AMD EPYC), summing to 6.6 min.", "BoltzTraP2, band interpolation and Boltzmann transport, 3 runs (12 atoms, 11 bands): from 4 s (88 irreducible k-points) to 4 s (595 irreducible k-points) on 4 vCPUs (AMD EPYC), summing to 12 s.", "Together these used 1.8 vCPU-hours."]}}